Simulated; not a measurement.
{"material": "Sn(100) on MgAl₂O₄(001) (spinel structure)", "family": "metal films on oxides and halides", "design": {"metal": "Sn(100)", "substrate": "MgAl2O4(001)"}, "interface": "Sn(100) on MgAl₂O₄(001) (spinel structure)", "metal_structure": "β-tin", "model": "A clean film on a clean face, at 0 K. It is strained to a common cell with at least six of its atoms to a layer, and never to a smaller one or a multiple of that, even where the two lattices match, so it usually meets the face at many different sites. The work of adhesion is the work to part them, or twice the metal's surface energy if that is less. The contact angle follows from it by the Young–Dupré equation.", "method": "r²SCAN+rVV10 with PAW, in the DFT code. The learned potential PET-MAD searched for the face's reconstruction and the film's placing, and DFT relaxed the lowest that it found, with the ceramic's lower half held and the film's outer layers rigid. There is no dipole correction. Each material's crystal, the ceramic's surface energy and the metal's were calculated once beforehand, and aren't among this design's timed runs. The crystals are from the DFT code, and a surface energy whose method isn't given above is from the DFT code.", "check_against_measurements": {"summary": "The work of adhesion was compared with published wetting, mostly read at second hand (Harding 1970, Ogino 1973, Li 1992, Gladkikh 2015, and others). Nearly all is of liquid drops, whose works were divided by 0.78, the median ratio of the liquids' measured tensions to the calculated surface energies. On 46 pairs, changes were 0.73 J/m² off, against 0.84 for predicting none, but changes of substrate alone were no better than predicting none, and Fe, Co and Ni on silica came out about 1 J/m² too low. So the least change is supported only for a change of metal. A single contact angle, fitted to all pairs, does better, at 0.60. Pairs that reacted in the laboratory were left out, though some are allowed here, such as Ti on MgO. The angle was not scored, and the height and the barrier are unchecked. Three pairs that were found later, on Y₂O₃ and BaTiO₃, were missed by 0.4 to 0.6 J/m², and leave those figures nearly as they are. Only 16 of the listed crystals were compared, so the rest are unchecked, as are films of Sb, Bi and compounds.", "properties": {"work of adhesion": {"bar": "missed, with an error in a change of 0.73 J/m² where at most 0.45 was allowed, and 73% of signs right where 80% were needed", "least_change_taken_as_resolved": "0.8 J/m²"}}, "failed": {"a work of adhesion's change between two substrates": "an error in a change of 0.68 J/m², against a bar of 0.45 and 0.60 for predicting no change"}}, "warnings": ["This face is polar, so half of its outermost plane was moved to the slab's other side. A real one may be compensated otherwise.", "To fit the cell, the film is strained by over 7% in one direction, far more than a thick film would hold. The work to part is that strained film's, while the metal's surface energy, which sets the contact angle and caps the work of adhesion, is the unstrained one."], "work_of_adhesion_J_per_m2": 0.41, "work_to_part_J_per_m2": 0.41, "work_to_part_before_sides_relax_J_per_m2": 0.43, "work_to_part_by_PET_MAD_J_per_m2": 0.07, "given_back_as_sides_relax_J_per_m2": {"film": 0.0, "ceramic": 0.01}, "contact_angle_degrees": 108, "metal_surface_energy_J_per_m2": 0.59, "ceramic_surface_energy_mean_of_both_faces_J_per_m2": 1.57, "first_layer_above_highest_ceramic_atom_angstrom": 3.09, "first_layer_to_nearest_ceramic_atom": {"Sn–Mg": {"least_angstrom": 3.58, "mean_angstrom": 4.0, "film_atoms": 14, "film_atoms_near_the_least": 8, "near_means_within_angstrom": 0.35}, "Sn–O": {"least_angstrom": 3.09, "mean_angstrom": 3.32, "film_atoms": 14, "film_atoms_near_the_least": 11, "near_means_within_angstrom": 0.35}, "Sn–Al": {"least_angstrom": 3.56, "mean_angstrom": 3.73, "film_atoms": 14, "film_atoms_near_the_least": 13, "near_means_within_angstrom": 0.35}}, "in_the_top_angstrom_of_a_cell_of_the_bare_face": "8 O, 3 Mg and 4 Al", "area_angstrom2": 130.2, "film_principal_strains": [0.0813, -0.0704], "angle_as_laid_between_film_shortest_in_plane_bond_and_face_shortest_repeat_degrees": 21.8, "k_mesh": [3, 2, 1], "electron_barrier_with_HSE06_edges_eV": 3.34, "ceramic_HSE06_gap_on_its_mesh_eV": 7.25, "barrier_range_over_the_middle_atoms_eV": 0.48, "barrier_definition": "The bulk's HSE06 conduction edge, lined up on the electrostatic potential at the slab's middle atoms, less the slab's r²SCAN+rVV10 Fermi level. The range is the span of those atoms' line-ups. That span is between single sites of a thin, relaxed slab, and isn't the mean's error. In 173 test designs the innermost atoms alone moved the mean by at most about 0.25 eV.", "structure_relaxed_by_PET_MAD": {"cell_angstrom": [[5.706, 5.706, 0.0], [-11.412, 11.412, 0.0], [0.0, 0.0, 29.523]], "elements": ["Mg", "Mg", "O", "O", "O", "O", "O", "O", "O", "O", "Al", "Al", "Al", "Al", "Al", "Al", "Al", "Al", "O", "O", "O", "O", "O", "O", "O", "O", "Mg", "Mg", "Mg", "Mg", "O", "O", "O", "O", "O", "O", "O", "O", "Al", "Al", "Al", "Al", "Al", "Al", "Al", "Al", "O", "O", "O", "O", "O", "O", "O", "O", "Mg", "Mg", "Mg", "Mg", "O", "O", "O", "O", "O", "O", "O", "O", "Al", "Al", "Al", "Al", "Al", "Al", "Al", "Al", "O", "O", "O", "O", "O", "O", "O", "O", "Mg", "Mg", "Mg", "Mg", "O", "O", "O", "O", "O", "O", "O", "O", "Al", "Al", "Al", "Al", "Al", "Al", "Al", "Al", "O", "O", "O", "O", "O", "O", "O", "O", "Mg", "Mg", "Sn", "Sn", "Sn", "Sn", "Sn", "Sn", "Sn", "Sn", "Sn", "Sn", "Sn", "Sn", "Sn", "Sn", "Sn", "Sn", "Sn", "Sn", "Sn", "Sn", "Sn", "Sn", "Sn", "Sn", "Sn", "Sn", "Sn", "Sn", "Sn", "Sn", "Sn", "Sn", "Sn", "Sn", "Sn", "Sn", "Sn", "Sn", "Sn", "Sn", "Sn", "Sn", "Sn", "Sn", "Sn", "Sn", "Sn", "Sn", "Sn", "Sn", "Sn", "Sn", "Sn", "Sn", "Sn", "Sn"], "positions_angstrom": [[-1.418, 1.421, 5.718], [-7.124, 7.127, 5.718], [-0.004, 11.315, 5.502], [-5.71, 17.021, 5.502], [0.004, 5.427, 5.536], [-5.702, 11.133, 5.536], [-0.007, 8.838, 5.535], [-5.713, 14.544, 5.535], [0.0, 2.95, 5.5], [-5.706, 8.656, 5.5], [-7.097, 15.674, 5.802], [-1.391, 9.968, 5.802], [-1.378, 4.291, 5.783], [-7.084, 9.997, 5.783], [1.39, 4.299, 5.802], [-4.316, 10.005, 5.802], [1.378, 9.973, 5.784], [-4.329, 15.679, 5.784], [2.936, 5.534, 5.738], [-2.77, 11.24, 5.738], [-2.94, 5.535, 5.719], [-8.646, 11.241, 5.719], [2.767, 3.025, 5.738], [-2.94, 8.731, 5.738], [-2.769, 3.024, 5.719], [-8.475, 8.73, 5.719], [-0.001, 7.133, 6.464], [-5.707, 12.839, 6.464], [1.419, 1.432, 5.716], [-4.287, 7.138, 5.716], [1.6, 4.295, 7.634], [-4.106, 10.001, 7.634], [-4.114, 4.265, 7.608], [-9.82, 9.971, 7.608], [4.105, 4.264, 7.634], [-1.601, 9.97, 7.634], [-1.593, 4.294, 7.608], [-7.299, 10.0, 7.608], [-8.536, 14.266, 7.757], [-2.83, 8.56, 7.757], [2.826, 8.565, 7.715], [-2.88, 14.271, 7.715], [-2.826, 5.7, 7.714], [-8.533, 11.407, 7.714], [2.828, 5.705, 7.757], [-2.878, 11.411, 7.757], [-1.541, 7.128, 7.762], [-7.247, 12.835, 7.762], [4.064, 7.136, 7.731], [-1.642, 12.842, 7.731], [-4.065, 7.128, 7.731], [-9.771, 12.834, 7.731], [1.539, 7.137, 7.762], [-4.167, 12.843, 7.762], [-0.0, 9.986, 8.686], [-5.706, 15.692, 8.686], [-0.0, 4.28, 8.686], [-5.706, 9.986, 8.686], [-2.849, 8.345, 9.648], [-8.554, 14.05, 9.646], [2.849, 8.446, 9.611], [-2.856, 14.151, 9.612], [-2.849, 5.821, 9.612], [-8.554, 11.526, 9.61], [2.849, 5.922, 9.646], [-2.856, 11.628, 9.649], [-9.984, 12.816, 9.613], [-4.279, 7.111, 9.614], [1.422, 7.157, 9.656], [-4.283, 12.863, 9.656], [-1.421, 7.109, 9.656], [-7.126, 12.815, 9.657], [-1.425, 1.448, 9.612], [-7.131, 7.156, 9.614], [-0.019, 2.68, 9.742], [-5.72, 8.386, 9.746], [0.015, 8.394, 9.772], [-5.684, 14.102, 9.773], [-0.021, 5.87, 9.772], [-5.719, 11.578, 9.772], [0.019, 0.172, 9.743], [-5.689, 5.879, 9.746], [2.861, 5.707, 11.676], [-2.844, 11.412, 11.678], [-2.852, 4.279, 10.887], [-8.558, 9.987, 10.886], [-1.258, 7.215, 11.658], [-6.963, 12.923, 11.651], [-1.254, 1.348, 11.634], [-6.96, 7.055, 11.64], [1.258, 1.507, 11.629], [-4.448, 7.212, 11.636], [1.257, 7.051, 11.652], [-4.447, 12.757, 11.659], [-0.011, 5.658, 11.598], [-5.723, 11.372, 11.6], [-5.683, 17.087, 11.576], [0.026, 11.38, 11.579], [0.019, 8.602, 11.599], [-5.692, 14.316, 11.598], [-0.018, 2.886, 11.573], [-5.728, 8.592, 11.58], [1.323, 4.278, 11.843], [-4.378, 9.982, 11.876], [1.158, 9.989, 11.845], [-4.546, 15.701, 11.856], [-1.323, 9.991, 11.865], [-7.028, 15.697, 11.852], [-1.157, 4.273, 11.858], [-6.86, 9.984, 11.839], [-2.855, 8.56, 11.673], [2.849, 2.859, 11.671], [1.507, 15.437, 15.178], [-4.17, 12.954, 15.154], [-4.176, 16.194, 15.166], [-9.867, 17.044, 15.203], [-4.164, 19.464, 15.184], [-9.842, 20.328, 15.206], [1.548, 12.16, 15.179], [-1.197, 10.478, 15.197], [-1.198, 13.745, 15.206], [-1.227, 17.027, 15.206], [-6.895, 17.875, 15.186], [-6.9, 14.589, 15.211], [-6.888, 21.135, 15.165], [-6.884, 24.376, 15.169], [-1.312, 7.725, 18.122], [-1.318, 10.996, 18.144], [-1.315, 14.259, 18.139], [-7.026, 15.069, 18.145], [-1.313, 17.515, 18.14], [-7.021, 18.329, 18.128], [-7.023, 21.585, 18.143], [1.666, 14.948, 18.139], [-4.047, 12.509, 18.116], [-4.049, 15.766, 18.14], [-9.751, 16.58, 18.136], [-4.043, 19.018, 18.124], [-9.751, 19.836, 18.149], [1.661, 11.688, 18.128], [1.604, 15.614, 21.089], [-4.102, 13.169, 21.089], [-4.102, 16.429, 21.089], [-9.809, 17.245, 21.089], [-4.102, 19.69, 21.089], [-9.809, 20.505, 21.089], [1.604, 12.354, 21.089], [-1.249, 10.316, 21.089], [-1.249, 13.576, 21.089], [-1.249, 16.837, 21.089], [-6.956, 17.652, 21.089], [-6.956, 14.392, 21.089], [-6.956, 20.913, 21.089], [-6.956, 24.173, 21.089], [-1.249, 7.87, 24.023], [-1.249, 11.131, 24.023], [-1.249, 14.392, 24.023], [-6.956, 15.207, 24.023], [-1.249, 17.652, 24.023], [-6.956, 18.467, 24.023], [-6.956, 21.728, 24.023], [1.604, 14.799, 24.023], [-4.102, 12.354, 24.023], [-4.102, 15.614, 24.023], [-9.808, 16.43, 24.023], [-4.102, 18.875, 24.023], [-9.808, 19.69, 24.023], [1.604, 11.539, 24.023]]}, "structure_relaxed_by_DFT": {"cell_angstrom": [[5.706, 5.706, 0.0], [-11.412, 11.412, 0.0], [0.0, 0.0, 29.523]], "elements": ["Mg", "Mg", "O", "O", "O", "O", "O", "O", "O", "O", "Al", "Al", "Al", "Al", "Al", "Al", "Al", "Al", "O", "O", "O", "O", "O", "O", "O", "O", "Mg", "Mg", "Mg", "Mg", "O", "O", "O", "O", "O", "O", "O", "O", "Al", "Al", "Al", "Al", "Al", "Al", "Al", "Al", "O", "O", "O", "O", "O", "O", "O", "O", "Mg", "Mg", "Mg", "Mg", "O", "O", "O", "O", "O", "O", "O", "O", "Al", "Al", "Al", "Al", "Al", "Al", "Al", "Al", "O", "O", "O", "O", "O", "O", "O", "O", "Mg", "Mg", "Mg", "Mg", "O", "O", "O", "O", "O", "O", "O", "O", "Al", "Al", "Al", "Al", "Al", "Al", "Al", "Al", "O", "O", "O", "O", "O", "O", "O", "O", "Mg", "Mg", "Sn", "Sn", "Sn", "Sn", "Sn", "Sn", "Sn", "Sn", "Sn", "Sn", "Sn", "Sn", "Sn", "Sn", "Sn", "Sn", "Sn", "Sn", "Sn", "Sn", "Sn", "Sn", "Sn", "Sn", "Sn", "Sn", "Sn", "Sn", "Sn", "Sn", "Sn", "Sn", "Sn", "Sn", "Sn", "Sn", "Sn", "Sn", "Sn", "Sn", "Sn", "Sn", "Sn", "Sn", "Sn", "Sn", "Sn", "Sn", "Sn", "Sn", "Sn", "Sn", "Sn", "Sn", "Sn", "Sn"], "positions_angstrom": [[-1.418, 1.421, 5.718], [-7.124, 7.127, 5.718], [-0.004, 11.315, 5.502], [-5.71, 17.021, 5.502], [0.004, 5.427, 5.536], [-5.702, 11.133, 5.536], [-0.007, 8.838, 5.535], [-5.713, 14.544, 5.535], [0.0, 2.95, 5.5], [-5.706, 8.656, 5.5], [-7.097, 15.674, 5.802], [-1.391, 9.968, 5.802], [-1.378, 4.291, 5.783], [-7.084, 9.997, 5.783], [1.39, 4.299, 5.802], [-4.316, 10.005, 5.802], [1.378, 9.973, 5.784], [-4.329, 15.679, 5.784], [2.936, 5.534, 5.738], [-2.77, 11.24, 5.738], [-2.94, 5.535, 5.719], [-8.646, 11.241, 5.719], [2.767, 3.025, 5.738], [-2.94, 8.731, 5.738], [-2.769, 3.024, 5.719], [-8.475, 8.73, 5.719], [-0.001, 7.133, 6.464], [-5.707, 12.839, 6.464], [1.419, 1.432, 5.716], [-4.287, 7.138, 5.716], [1.6, 4.295, 7.634], [-4.106, 10.001, 7.634], [-4.114, 4.265, 7.608], [-9.82, 9.971, 7.608], [4.105, 4.264, 7.634], [-1.601, 9.97, 7.634], [-1.593, 4.294, 7.608], [-7.299, 10.0, 7.608], [-8.536, 14.266, 7.757], [-2.83, 8.56, 7.757], [2.826, 8.565, 7.715], [-2.88, 14.271, 7.715], [-2.826, 5.7, 7.714], [-8.533, 11.407, 7.714], [2.828, 5.705, 7.757], [-2.878, 11.411, 7.757], [-1.541, 7.128, 7.762], [-7.247, 12.835, 7.762], [4.064, 7.136, 7.731], [-1.642, 12.842, 7.731], [-4.065, 7.128, 7.731], [-9.771, 12.834, 7.731], [1.539, 7.137, 7.762], [-4.167, 12.843, 7.762], [0.0, 9.986, 8.686], [-5.706, 15.692, 8.686], [0.0, 4.28, 8.686], [-5.706, 9.986, 8.686], [-2.85, 8.344, 9.643], [-8.556, 14.049, 9.638], [2.848, 8.447, 9.606], [-2.858, 14.15, 9.607], [-2.849, 5.82, 9.607], [-8.555, 11.525, 9.604], [2.847, 5.923, 9.64], [-2.859, 11.627, 9.643], [-9.987, 12.816, 9.612], [-4.282, 7.11, 9.614], [1.421, 7.156, 9.655], [-4.285, 12.863, 9.655], [-1.423, 7.108, 9.655], [-7.129, 12.815, 9.656], [-1.427, 1.448, 9.612], [-7.132, 7.155, 9.614], [-0.021, 2.681, 9.734], [-5.72, 8.385, 9.738], [0.012, 8.392, 9.763], [-5.686, 14.101, 9.765], [-0.022, 5.87, 9.764], [-5.718, 11.579, 9.765], [0.017, 0.173, 9.734], [-5.69, 5.879, 9.737], [2.858, 5.705, 11.67], [-2.849, 11.413, 11.669], [-2.85, 4.278, 10.884], [-8.564, 9.987, 10.881], [-1.26, 7.212, 11.637], [-6.97, 12.919, 11.627], [-1.26, 1.352, 11.609], [-6.966, 7.051, 11.613], [1.257, 1.502, 11.608], [-4.45, 7.21, 11.619], [1.259, 7.054, 11.628], [-4.45, 12.759, 11.642], [-0.009, 5.659, 11.587], [-5.73, 11.373, 11.592], [-5.691, 17.088, 11.565], [0.022, 11.379, 11.568], [0.018, 8.598, 11.588], [-5.699, 14.312, 11.589], [-0.016, 2.884, 11.564], [-5.733, 8.59, 11.573], [1.321, 4.277, 11.814], [-4.382, 9.982, 11.861], [1.156, 9.988, 11.821], [-4.554, 15.7, 11.839], [-1.324, 9.989, 11.847], [-7.032, 15.696, 11.823], [-1.155, 4.272, 11.85], [-6.863, 9.981, 11.809], [-2.858, 8.557, 11.67], [2.846, 2.857, 11.665], [1.507, 15.469, 14.968], [-4.142, 13.011, 14.943], [-4.15, 16.242, 14.905], [-9.902, 17.061, 14.982], [-4.175, 19.52, 14.966], [-9.874, 20.346, 14.92], [1.54, 12.155, 14.927], [-1.192, 10.471, 14.974], [-1.167, 13.757, 14.928], [-1.185, 17.037, 14.954], [-6.886, 17.831, 14.952], [-6.873, 14.566, 14.991], [-6.91, 21.083, 14.926], [-6.895, 24.348, 14.949], [-1.301, 7.579, 17.879], [-1.317, 10.855, 17.906], [-1.298, 14.1, 17.864], [-7.015, 14.933, 17.904], [-1.315, 17.366, 17.881], [-7.011, 18.183, 17.877], [-7.022, 21.452, 17.89], [1.65, 15.083, 17.907], [-4.068, 12.653, 17.88], [-4.065, 15.904, 17.876], [-9.775, 16.727, 17.893], [-4.057, 19.163, 17.881], [-9.764, 19.989, 17.869], [1.63, 11.843, 17.87], [1.599, 15.615, 20.871], [-4.107, 13.17, 20.871], [-4.107, 16.43, 20.871], [-9.814, 17.246, 20.871], [-4.107, 19.691, 20.871], [-9.814, 20.506, 20.871], [1.599, 12.355, 20.871], [-1.254, 10.317, 20.871], [-1.254, 13.577, 20.871], [-1.254, 16.838, 20.871], [-6.96, 17.653, 20.871], [-6.96, 14.393, 20.871], [-6.96, 20.914, 20.871], [-6.96, 24.174, 20.871], [-1.254, 7.871, 23.805], [-1.254, 11.132, 23.805], [-1.254, 14.392, 23.805], [-6.96, 15.208, 23.805], [-1.254, 17.653, 23.805], [-6.96, 18.468, 23.805], [-6.96, 21.729, 23.805], [1.599, 14.8, 23.805], [-4.107, 12.355, 23.805], [-4.107, 15.615, 23.805], [-9.813, 16.43, 23.805], [-4.107, 18.876, 23.805], [-9.813, 19.691, 23.805], [1.599, 11.54, 23.805]]}, "run_times": ["search of a film's placings with PET-MAD (168 atoms): 61 s on 16 vCPUs (Intel Xeon).", "r²SCAN+rVV10 relaxation of a slab, 5 runs (56 to 168 atoms): 45 to 438 s each on 16 vCPUs (AMD EPYC).", "r²SCAN+rVV10 relaxation of a joined cell (168 atoms): 401 s on 16 vCPUs (AMD EPYC).", "r²SCAN+rVV10 relaxation of a bare slab, 2 runs (112 atoms): 91 to 92 s each on 16 vCPUs (AMD EPYC).", "r²SCAN+rVV10 relaxation of a bare film in the DFT code, 2 runs (56 atoms): 78 to 109 s each on 16 vCPUs (AMD EPYC).", "r²SCAN+rVV10 single point of a crystal (14 atoms): 4 s on 16 vCPUs (AMD EPYC).", "HSE06 single point of a crystal (14 atoms): 8 s on 16 vCPUs (AMD EPYC).", "r²SCAN+rVV10 single point of a joined cell (168 atoms): 83 s on 16 vCPUs (AMD EPYC)."]}